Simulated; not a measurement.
{"formula": "Ni2TiIn", "space_group": "Fm-3m", "property": "relaxed structure and ground state", "method": {"name": "LAK", "program": "VASP 6.6.1", "in_general": "The crystal is relaxed with density functional theory in VASP, a plane-wave PAW code, using LAK, a meta-GGA functional, with spin. DFT starts from a learned potential's guess (PET-MAD or PET-OMat) where that lies near the starting structure, and from the starting structure too where the guess goes far. A few collinear magnetic orders are tried wherever a moment survives, and the relaxation keeps the starting symmetry unless such an order lowers it. All this is at 0 K, for perfectly ordered crystals, without zero-point energy, spin–orbit coupling, a Hubbard U or long-range dispersion forces. VASP gives the energies, forces and stresses, and our own optimiser moves the atoms and the cell, with the stress corrected for the finite cutoff."}, "caution": "Some of these results are doubtful; see the notes after them.", "values": {"volume_Å3_per_atom": 14.72, "density_g_per_cm3": 7.9, "formation_energy_eV_per_atom": -0.277, "band_gap_eV": 0.0, "magnetic_order": "antiferromagnetic", "net_spin_moment_μB_per_formula_unit": 0.0, "largest_atomic_spin_moment_μB": 0.52}, "structure": {"cell": {"a": 6.176}, "sites": [["Ni", "8c", 0.25, 0.25, 0.25], ["Ti", "4a", 0, 0, 0], ["In", "4b", 0.5, 0.5, 0.5]], "relaxed_in": "LAK", "starting_structure": "a calculated one from the Materials Project", "before_relaxation": {"space_group": "Fm-3m", "cell": {"a": 6.126}, "sites": [["Ni", "8c", 0.25, 0.25, 0.25], ["Ti", "4a", 0, 0, 0], ["In", "4b", 0.5, 0.5, 0.5]]}}, "notes_on_the_results": {"notes": ["Relaxed Ni₂TiIn: space group Fm-3m, 4 atoms in the primitive cell, 14.72 Å³ per atom, 7.90 g/cm³", "Neighbours: Ni has 4 In at 2.67 Å, 4 Ti at 2.67 Å and 6 Ni at 3.09 Å. Ti has 8 Ni at 2.67 Å and 6 In at 3.09 Å. In has 8 Ni at 2.67 Å and 6 Ti at 3.09 Å.", "Formation energy: −0.277 eV per atom, from ferromagnetic fcc Ni (space group Fm-3m), ω-Ti (space group P6/mmm, ferrimagnetic in LAK, unlike the real metal; LAK puts this form 16 meV per atom lower than hcp Ti) and tetragonal In (space group I4/mmm).", "Magnetism: antiferromagnetic, with no net moment. Spins are opposed in half of the Ni–Ni pairs at 3.09 Å and in half at 4.37 Å. The spins form (111) layers 1.8 Å apart, two up and two down. The moments within atomic spheres, whose radii are about 0.4 of each atom's shortest bond and so grow with it, are Ni ±0.52, Ti ±0.05 μB.", "This is the lowest state found from eight collinear starts. On the structure relaxed from parallel spins, rougher runs with fewer k-points give the states these energies in meV per Ni, by the share of Ni–Ni pairs that are opposed: this order (half at 3.08 Å), −7.8; parallel (0.3 μB on Ni and 0.2 μB on Ti), 0; 2/3 at 3.08 Å (0.3 μB on Ni), +4.8; no moments, +6.4. With each relaxed and with the full k-points, this state lies 15.4 meV per Ni below parallel spins.", "This order shifts atoms by up to 0.04 Å, which is averaged out in the structure above.", "Band gap (LAK): none, so it is a metal. The density of states at the Fermi level, averaged over about 0.1 eV, is 0.46 per eV per atom."]}, "run_times": {"this_calculation": ["VASP, LAK single point, 11 runs (light settings): from 91 s (4 atoms, 432 k-points) to 1.7 h (8 atoms, 216 k-points, spin-polarised) on 4 vCPUs, summing to 2.9 h.", "VASP, LAK single point, 3 runs (8 atoms, 864 k-points, spin-polarised): 22 to 46 min each on 16 vCPUs, summing to 94 min.", "The learned potential PET-OMat, finite-difference Hessian to precondition DFT's relaxation, 5 runs: from 8 s (4 atoms) to 11 s (8 atoms) on 4 vCPUs, summing to 46 s.", "VASP, LAK relaxation (4 atoms, 7×7×7 k-mesh, spin-polarised, 4 steps): 20 min on 4 vCPUs (Intel Xeon).", "VASP, LAK relaxation, 4 runs (spin-polarised): from 9.2 min (4 atoms, 12×12×12 k-mesh, 3 steps) to 54 min (8 atoms, 864 k-points, 4 steps) on 16 vCPUs, summing to 2.3 h.", "VASP, LAK single point with band energies (8 atoms, 864 k-points, bands at 98 k-points, spin-polarised): 22 min on 16 vCPUs (Intel Xeon).", "Together these used 82 vCPU-hours."]}}